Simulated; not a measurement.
{"formula": "CsPdPb2", "space_group": "Cmcm", "property": "relaxed structure and formation energy", "method": {"name": "r²SCAN", "program": "dft", "known_error": "On alloys and other crystals with few anions or none in our tests, it missed measured formation enthalpies by 0.05 eV per atom and volumes by 1.5% on average. Its competing phases and elements may have used any of our builds. Put on one zero, their energies agreed within 0.13 meV per atom in nine of ten, but about one magnetic run in fifty ended in another state."}, "notes": ["A learned potential took the relaxation's first steps, and DFT finished it. No distortion of lower symmetry was looked for, except any that an order of spins or orbitals brings, so the crystal may be unstable against one.", "The values with spin–orbit coupling rest on a further run, with no atom moved. All the others leave it out.", "The hull is built from a list of measured and predicted phases of these elements, in the same method. Most of those were relaxed by a learned potential and then loosely by DFT, which in a few left the potential's cell as it was.", "In our tests the cohesive energies of 22 transition metals missed by 0.4 eV per atom on average, and a compound carries its elements' errors in proportion.", "Without spin–orbit coupling, which lowers free atoms of Tl, Pb, Bi and Po, the cohesive energy is too high.", "The states at the Fermi level are averaged over about 0.1 eV.", "The formation energy is relative to bcc Cs, fcc Pd (ferromagnetic in r²SCAN, unlike the real metal; the moments lower that metal by about 10 meV per Pd atom) and fcc Pb.", "Our list of phases has no other structure of this formula, so none was compared."], "structure": {"cell": {"a": 4.546, "b": 14.309, "c": 8.171}, "sites": [["Cs", "4c", 0, 0.039, 0.25], ["Pd", "4c", 0, 0.7726, 0.25], ["Pb", "8f", 0, 0.325, 0.0533]], "relaxed_in": "r²SCAN", "before_relaxation": {"source": "a calculated one from the Alexandria database", "space_group": "Cmcm", "cell": {"a": 4.617, "b": 14.098, "c": 8.299}, "sites": [["Cs", "4c", 0, 0.0397, 0.25], ["Pd", "4c", 0, 0.7734, 0.25], ["Pb", "8f", 0, 0.326, 0.0538]]}}, "values": {"formation_energy_eV_per_atom": -0.345, "energy_above_hull_meV_per_atom": 2, "cohesive_energy_eV_per_atom": 2.95, "band_gap_eV": 0.0, "states_at_fermi_level_per_eV_per_atom": 0.39, "unenhanced_sommerfeld_coefficient_mJ_per_K2_per_mol_of_atoms": 0.93, "density_g_per_cm3": 8.17, "volume_Å3_per_atom": 33.22, "magnetic_order": "none", "formation_energy_with_spin_orbit_eV_per_atom": -0.355, "band_gap_with_spin_orbit_eV": 0.0, "states_at_fermi_level_with_spin_orbit_per_eV_per_atom": 0.37, "dimensions_of_bonding": 3, "is_polar": false, "nearest_neighbours_Å": {"Pd–Pb": 2.84, "Cs–Pd": 3.81}, "neighbours": {"Cs": "3 Pd (1 at 3.81 and 2 at 4.04 Å), 10 Pb (4 at 3.89, 4 at 4.14 and 2 at 4.40 Å) and 4 Cs (2 at 4.23 and 2 at 4.55 Å)", "Pd": "6 Pb (2 at 2.84 and 4 at 2.88 Å) and 3 Cs (1 at 3.81 and 2 at 4.04 Å)", "Pb": "3 Pd (1 at 2.84 and 2 at 2.88 Å), 3 Pb (1 at 3.21 and 2 at 3.25 Å) and 4 Cs (2 at 3.89 and 2 at 4.14 Å) [1 more Cs at 4.40 Å]"}, "lowest_mixture_of_other_formulas": [{"formula": "CsPb", "space_group": "I4_1/acd", "share_of_atoms": 0.5, "formation_energy_eV_per_atom": -0.406, "structure_is_by_analogy": true}, {"formula": "PdPb", "space_group": "Pnma", "share_of_atoms": 0.5, "formation_energy_eV_per_atom": -0.289, "structure_is_by_analogy": true}], "energy_above_that_mixture_meV_per_atom": 2}, "notes_on_the_results": {"notes": ["The relaxed crystal is itself among the listed phases, one from Alexandria.", "No lower state came from starting with parallel or opposed spins."]}, "run_times": {"relaxation_and_ground_state": ["The learned potential PET-MAD, first guess at the structure, which DFT may not use (8 atoms): 12 s on 4 vCPUs (AMD EPYC).", "r²SCAN single point, 6 runs (8 atoms): from 14 s (144 k-points, light settings) to 38 s (400 k-points) on 4 vCPUs (Intel Xeon), summing to 2.5 min.", "r²SCAN single point, 3 runs (16 atoms, 72 k-points, spin-polarised, light settings): 11 to 16 s each on 16 vCPUs (Intel Xeon), summing to 41 s.", "r²SCAN relaxation, 2 runs (8 atoms): 9 s (144 k-points, 9 steps) and 26 s (400 k-points, 5 steps) on 16 vCPUs.", "r²SCAN single point with band energies (8 atoms, 162 k-points, bands at 166 k-points): 14 s on 16 vCPUs (Intel Xeon).", "r²SCAN single point with density of states (8 atoms, 80 k-points, 640-point k-mesh for the density of states): 8 s on 16 vCPUs (AMD EPYC).", "r²SCAN+SOC single point with density of states (8 atoms, 80 k-points, 640-point k-mesh for the density of states): 41 s on 16 vCPUs (Intel Xeon).", "Together these used 48 vCPU-minutes."]}}